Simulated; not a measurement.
{"formula": "Rb3AsO4", "space_group": "Pnma", "property": "effective masses", "method": {"name": "r²SCAN without spin–orbit coupling or phonons, as the bare bands' conductivity masses, averaged over each edge's carriers at 300 K", "program": "The DFT code and BoltzTraP2 26.3.1", "known_error": "We have no test on bands as narrow as its holes', whose masses depend strongly on the functional, and whose real carriers often hop as small polarons, while in our tests the electrons' masses of 12 semiconductors were 8% off HSE06's."}, "notes": ["A carrier's mass is the harmonic mean over directions.", "The distance to the next band is the least at one k-point, among the states within 0.1 eV of the edge.", "Values are capped at 50 mₑ. A heavier mass is only rough, and the interpolation's noise can make it far too light.", "Coordinates of k are in the reciprocal axes of the conventional cell.", "The remaining notes are on the crystal's structure and ground state.", "The gap in r²SCAN is typically 20 to 30% too narrow, by our tests."], "caution": "The crystal's structure or ground state is in some doubt; see the notes after the results.", "values": {"electron_mass_mₑ": 0.46, "electron_masses_by_direction_mₑ": {"along c": 0.44, "along a": 0.46, "along b": 0.47}, "electron_density_of_states_mass_mₑ": 0.45, "effective_density_of_conduction_states_at_300_K_per_cm3": 7.6e+18, "conduction_bottom_at": "Γ", "distance_to_the_next_conduction_band_eV": 1.01, "hole_mass_mₑ": 18, "hole_masses_by_direction_mₑ": {"along b": 7.4, "along c": "over 50", "along a": "over 50"}, "hole_density_of_states_mass_mₑ": 19, "effective_density_of_valence_states_at_300_K_per_cm3": 2.1e+21, "valence_top_at": "near k = (0, 0, 0.3)", "distance_to_the_next_valence_band_eV": 0.0}, "structure": {"cell": {"a": 11.938, "b": 8.595, "c": 6.365}, "sites": [["Rb", "4c", 0.0701, 0.25, 0.138], ["Rb", "8d", 0.1446, 0.007, 0.696], ["As", "4c", 0.3859, 0.25, 0.7805], ["O", "4c", 0.266, 0.25, 0.925], ["O", "4c", 0.4962, 0.25, 0.9506], ["O", "8d", 0.1092, 0.5874, 0.1294]], "relaxed_in": "r²SCAN", "starting_structure": "a calculated one from the Materials Cloud three-dimensional crystals database, as copied in the data set Massive Atomic Diversity"}, "ground_state": {"method": "r²SCAN", "program": "dft", "energy_above_hull_meV_per_atom": 0, "magnetic_order": "none"}, "notes_on_the_results": {"notes": ["Holes, whose edge lies at a point near k = (0, 0, 0.3): 7.39 mₑ along b, 59 along c and 61 along a, with a harmonic mean of 17.8. Their density-of-states mass, with all bands and valleys, is 19.2 mₑ. At the edge's own wavevector, the next band lies 0.02 eV lower. Among the states within 0.1 eV of the edge, that vertical distance falls to zero.", "The remaining notes are on the crystal's structure and ground state.", "Only estimates put some other structures of this formula higher, so one may still be lower. They rest partly on a stored DFT result in the DFT code's r²SCAN+rVV10, shifted by a fit to the scale of the DFT code's r²SCAN, and partly on a structure that a learned potential relaxed, and DFT didn't."]}, "run_times": {"this_property": ["r²SCAN single point with band energies, 5 runs (32 atoms, 18 k-points): from 19 s (bands at 24 k-points) to 83 s (bands at 320 k-points) on 16 vCPUs (AMD EPYC), summing to 3.9 min.", "r²SCAN single point with band energies, 2 runs (32 atoms, 18 k-points): 20 s (bands at 1 k-point) and 23 s (bands at 4 k-points) on 4 vCPUs (AMD EPYC).", "BoltzTraP2, band interpolation and Boltzmann transport (32 atoms, 13 bands, 222 irreducible k-points): 7 s on 4 vCPUs (AMD EPYC).", "Together these used 66 vCPU-minutes."]}}